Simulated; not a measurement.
{"formula": "KCdICl2", "space_group": "Cmcm", "property": "orbital make-up of the electronic states", "method": {"name": "r²SCAN+rVV10, with Löwdin's projections of the states", "program": "our DFT code", "known_error": "In our tests on 61 crystals, our DFT code and VASP agreed within 0.05 eV on a centre and 1 point on a share nine times in ten, but another choice of orbitals often changes a share by 10 to 60% of itself, and typically moves a centre by 0.1 eV, or by 0.3 for an early metal's d and 0.7 for a metal's p."}, "notes": ["Our DFT code projects the states on free atoms' orbitals, made orthogonal by Löwdin's method, and our own script averages over energy, so counts and shares are approximate.", "A shell's centre is the mean energy of the middle 80% of its filled states, over all its element's atoms, and its marks are the means around their 10% and 90% points. Its count includes its share of the bonds, so a formally empty shell has one too.", "In our tests against measurement (in arXiv:1505.05245 and arXiv:2007.11150), r²SCAN put the d states of Zn and Cd 1.6 to 3.2 eV too high.", "Energies are from the valence-band top, and states are counted down to −17 eV. A shell may have gaps between its marks, so its centre is a mean and needn't be a level. Weight in a distant band can pull a mark far out, and the centre too.", "The shares of the highest filled and the lowest empty state are means over any states that are degenerate with them. Those within 0.3 eV can differ, since a flatter band nearby can outweigh that state.", "These states are calculated without spin–orbit coupling, which would split I 5p.", "The remaining notes are on the crystal's structure and ground state.", "The gap of a halide in r²SCAN+rVV10 is typically 25 to 35% too narrow, by our tests.", "With spin–orbit coupling a gap in r²SCAN+rVV10 is usually too narrow, so it needn't be nearer the real one than the gap without."], "caution": "Some of these results are doubtful; see the notes after them.", "values": {"filled_shells": {"K 3p": {"electrons_per_atom": 6.0, "centre_eV": -11.54, "lower_mark_eV": -11.6, "upper_mark_eV": -11.5}, "Cd 4d": {"electrons_per_atom": 10.0, "centre_eV": -7.23, "lower_mark_eV": -7.4, "upper_mark_eV": -7.1}, "I 5p": {"electrons_per_atom": 5.6, "centre_eV": -0.83, "lower_mark_eV": -3.0, "upper_mark_eV": -0.1}, "Cl 3p": {"electrons_per_atom": 5.7, "centre_eV": -1.57, "lower_mark_eV": -2.8, "upper_mark_eV": -0.5}}, "shares_within_0.3_eV_of_the_valence_band_top_percent": {"I 5p": 73, "Cl 3p": 24, "Cd 4d": 2, "the rest": 1}, "shares_within_0.3_eV_of_the_conduction_band_bottom_percent": {"Cl 3p": 24, "I 5p": 2, "Cd 4d": 1, "the rest": 73}, "shares_of_the_highest_filled_state_percent": {"I 5p": 70, "Cl 3p": 29, "Cd 4d": 1}, "shares_of_the_lowest_empty_state_percent": {"Cl 3p": 18, "I 5p": 1, "Cd 4d": 1, "the rest": 80}}, "structure": {"cell": {"a": 4.448, "b": 15.521, "c": 8.849}, "sites": [["K", "4c", 0, 0.2762, 0.25], ["Cd", "4a", 0, 0, 0], ["I", "4c", 0, 0.5243, 0.25], ["Cl", "8f", 0, 0.1561, 0.5332]], "relaxed_in": "r²SCAN+rVV10", "starting_structure": "a calculated one from the Alexandria database"}, "ground_state": {"method": "r²SCAN+rVV10", "program": "our DFT code", "energy_above_hull_meV_per_atom": 54, "magnetic_order": "none"}, "notes_on_the_results": {"notes": ["The highest energy at which K 3p holds most of the states is −11.37 eV, with no empty range between that and the next filled states.", "The rest of the states lies in shells that aren't named, such as most elements' outer s, or in no orbital, as between the atoms. At the conduction-band bottom it is so large that the named shells are a poor description. Most metals' empty p shells aren't projected on, so their neighbours' counts and shares take in part of that weight."]}, "run_times": {"this_property": ["Our DFT code, r²SCAN+rVV10 single point with density of states (10 atoms, 108 k-points, 1,183-point k-mesh for the density of states): 32 s on 16 vCPUs (Intel Xeon)."]}}